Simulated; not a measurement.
{"formula": "Li2TaNbO6", "space_group": "P4mm", "property": "spontaneous polarisation and its reversal", "method": {"name": "r²SCAN, by the Berry phase along a path from a relaxed non-polar structure, at 0 K", "program": "The DFT code, with our own scripts for that structure, the path, the branch and the barrier", "known_error": "In our tests on 22 ferroelectric phases, the polarisation at 0 K was typically 28% from the one measured at finite temperature and usually too high, by half or more in all five with barriers under 5 meV per atom. At worst it was 6.6 times the measured one in SrBi₂Ta₂O₉ and 3.5 times in Sn₂P₂S₆, or 1.9 and 2.3 times other published values, which we took up only after seeing those misses. No measurement tests the barrier or the field."}, "notes": ["The polarisation is the change from the reference, a non-polar structure halfway to the reversed crystal, on the one branch that the Berry phase follows over 7 points of a path from there to the crystal, which are interpolated and not relaxed. It is the charge that this route carries, and one that moves other atoms, or turns whole molecules, can give another size or the opposite sign.", "The reference was relaxed with its symmetry held, and is given with its own axes, origin and order of sites.", "The shifts of the crystal's sites run from the reference to the crystal, and are measured from the mean of the O atoms.", "The reference is the top of the path. Another route could be easier.", "The ideal field comes from the path's steepest slope of the energy against the polarisation, with the whole crystal turning over at once. Real crystals switch at far lower fields, by moving the walls between domains, if they don't break down first.", "The values leave out spin–orbit coupling.", "The remaining notes are on the crystal's structure and ground state.", "The gap in r²SCAN is typically 20 to 30% too narrow, by our tests."], "caution": "Some of these results are doubtful; see the notes after them.", "structure": {"cell": {"a": 5.526, "c": 4.07}, "sites": [["Li", "2c", 0.5, 0, 0], ["Ta", "1a", 0, 0, 0.2643], ["Nb", "1b", 0.5, 0.5, 0.2705], ["O", "1a", 0, 0, 0.7101], ["O", "1b", 0.5, 0.5, 0.7084], ["O", "4d", 0.25, 0.25, 0.1854]], "relaxed_in": "r²SCAN", "starting_structure": "a calculated one from the Alexandria database"}, "values": {"spontaneous_polarisation_μC_per_cm2": 36.3, "switching_barrier_upper_bound_meV_per_atom": 42.9, "polar_well_depth_upper_bound_meV_per_atom": 42.9, "ideal_switching_field_upper_bound_MV_per_cm": 26.2, "its_components_along_the_axes_μC_per_cm2": {"c": 36.4}, "quanta_between_branches_μC_per_cm2": {"c": 52.5}, "shifts_along_the_polarisation_Å": {"Li": -0.79, "Ta": 0.29, "Nb": 0.31, "O1": 0.07, "O2": 0.06, "O3": -0.03}, "reference_band_gap_eV": 1.81, "reference_energy_above_the_crystal_meV_per_atom": 42.9, "reference_structure": {"space_group": "P4/mmm", "cell": {"a": 5.663, "c": 3.885}, "sites": [["Li", "2e", 0, 0.5, 0.5], ["Ta", "1b", 0, 0, 0.5], ["Nb", "1d", 0.5, 0.5, 0.5], ["O", "1a", 0, 0, 0], ["O", "1c", 0.5, 0.5, 0], ["O", "4k", 0.2498, 0.2498, 0.5]]}}, "ground_state": {"method": "r²SCAN", "program": "dft", "energy_above_hull_meV_per_atom": 91, "magnetic_order": "none"}, "notes_on_the_results": {"notes": ["The path has a gap at every point that was calculated.", "Another reference, in space group P4/mmm, lies 86.8 meV per atom above the crystal. Its unrelaxed path's barrier is 86.8 meV per atom. By that route the polarisation would be 88.8 μC/cm² along +c, since other atoms end in other places, and so more or less charge is carried across the crystal.", "The search went on to far references, which take a large shear, or a shift of over 1.2 Å for some atom or 0.56 Å as a root mean square, but any that DFT was given couldn't be relaxed, or changed too far as it relaxed."]}, "run_times": {"this_property": ["r²SCAN relaxation, 3 runs (10 atoms): from 9 s (72 k-points, 6 steps) to 19 s (64 k-points, 16 steps) on 4 vCPUs (AMD EPYC), summing to 38 s.", "r²SCAN relaxation (10 atoms, 336 k-points, 6 steps): 7 s on 16 vCPUs (AMD EPYC).", "r²SCAN single point, 3 runs (10 atoms): from 6 s (300 k-points) to 17 s (864 k-points) on 4 vCPUs (AMD EPYC), summing to 31 s.", "r²SCAN single point with band energies, 4 runs (10 atoms, 72 k-points): from 6 s (bands at 30 k-points) to 8 s (bands at 58 k-points) on 4 vCPUs (AMD EPYC), summing to 28 s.", "r²SCAN single point with Berry-phase polarisation, 13 runs (10 atoms, 324 k-points): 11 to 23 s each on 4 vCPUs (AMD EPYC), summing to 3.8 min.", "Together these used 23 vCPU-minutes."]}}